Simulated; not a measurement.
{"formula": "TaNbMo6", "space_group": "Amm2", "property": "plasma frequency and Fermi velocity", "method": {"name": "r²SCAN", "program": "The DFT code and BoltzTraP2 26.3.1", "known_error": "In our tests on 28 metals, its plasma frequencies missed the measured ones by 13% in the median and were mostly too high, most of all in the magnets Fe and FeSn, at 1.7 and 2.6 times the measured."}, "notes": ["BoltzTraP2 interpolated the bands from 704 irreducible k-points. The sums over the Fermi surface are at 300 K, without spin–orbit coupling. The plasma frequency is Drude's, unscreened. All electrons are taken to have one mean free path λ, which isn't calculated. Correlations that make electrons heavier are left out."], "values": {"plasma_frequency_eV": 6.51, "rms_fermi_velocity_1e5_m_per_s": 8.1, "resistivity_times_mean_free_path_1e-16_ohm_m2": 10.0, "lowest_plasma_frequency_eV": 6.04, "highest_plasma_frequency_eV": 6.78, "resistivity_times_mean_free_path_along_best_axis_1e-16_ohm_m2": 9.5, "resistivity_times_mean_free_path_along_worst_axis_1e-16_ohm_m2": 11.0}, "structure": {"cell": {"a": 4.508, "b": 8.984, "c": 6.375}, "sites": [["Ta", "2a", 0, 0, 0], ["Nb", "2b", 0.5, 0, 0.258], ["Mo", "2a", 0, 0, 0.5054], ["Mo", "2b", 0.5, 0, 0.7513], ["Mo", "4d", 0, 0.2499, 0.2526], ["Mo", "4e", 0.5, 0.2487, 0.0041]], "relaxed_in": "r²SCAN", "starting_structure": "a calculated one from the Alexandria database"}, "ground_state": {"method": "r²SCAN", "program": "dft", "energy_above_hull_meV_per_atom": 27, "magnetic_order": "none"}, "notes_on_the_results": {"notes": ["The plasma frequency is 6.78 eV along a, 6.69 along c and 6.04 along b, with a root mean square of 6.51. On their own k-mesh, these sums have 0.40 states per eV and atom at the Fermi level.", "The resistivity times λ is 9.50 × 10⁻¹⁶ Ω m² along a, 9.74 along c and 11.0 along b, with a harmonic mean of 10.0.", "The remaining notes are on the crystal's structure and ground state.", "Another structure of this formula, one from OQMD in space group P4/mmm, lies 18 meV per atom below the crystal."]}, "run_times": {"this_property": ["r²SCAN single point with band energies (8 atoms, 360 k-points, bands at 106 k-points): 32 s on 4 vCPUs (AMD EPYC).", "r²SCAN single point with band energies, 4 runs (8 atoms, 360 k-points): from 11 s (bands at 283 k-points) to 24 s (bands at 704 k-points) on 16 vCPUs, summing to 71 s.", "BoltzTraP2, band interpolation and Boltzmann transport, 3 runs (8 atoms, 10 bands): from 13 s (106 irreducible k-points) to 18 s (704 irreducible k-points) on 4 vCPUs (AMD EPYC), summing to 48 s.", "Together these used 24 vCPU-minutes."]}}